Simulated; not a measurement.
{"title": "H₂O breaking the Ge–Ge chain bond of (*Ge)(*GeH)₂GeH, on Ge(110), with one H on each top Ge atom", "sort": "cleavage of a chain bond", "process": "chemical etching, by neutral molecules or atoms in a vacuum, with no ions, light or solvent", "equation": "(*Ge)(*GeH)₂GeH + H₂O(g) → (*Ge)(*GeH)GeH(OH) + *GeH₂", "notation": "A star marks an atom that is bound to the rest of the solid, a dot a dangling bond, and (g) one molecule or atom in the gas.", "surface": "Ge(110), with one H on each top Ge atom.", "molecules": ["H₂O, water"], "series": [{"series": "A molecule breaks one of a surface atom's bonds (the proton's relay: none; the surface: Ge(110), with one H on each top Ge atom; the site: 1; the bond: to *GeH (a chain bond); the atom's end groups: H; the atom's bonds to the solid: 3)", "what_changes": "the etchant", "here": "H₂O"}, {"series": "A molecule breaks one of a surface atom's bonds (the etchant: H₂O; the surface: Ge(110), with one H on each top Ge atom; the site: 1; the bond: to *GeH (a chain bond); the atom's end groups: H; the atom's bonds to the solid: 3)", "what_changes": "the proton's relay", "here": "none"}, {"series": "A molecule breaks one of a surface atom's bonds (the etchant: H₂O; the proton's relay: none; the surface: Ge(110), with one H on each top Ge atom; the site: 1; the atom's end groups: H; the atom's bonds to the solid: 3; the kind of bond: one to the solid)", "what_changes": "the bond", "here": "to *GeH (a chain bond)"}, {"series": "A molecule breaks one of a surface atom's bonds (the etchant: H₂O; the proton's relay: none; the surface: Ge(110), with one H on each top Ge atom; the site: 1; the bond: to *GeH (a chain bond); the atom's bonds to the solid: 3)", "what_changes": "the atom's end groups", "here": "H"}, {"series": "A molecule breaks one of a surface atom's bonds (the etchant: H₂O; the proton's relay: none; the atom's end groups: H; the atom's bonds to the solid: 3; the kind of bond: one to the solid)", "what_changes": "the surface and its site, and where an atom has unlike bonds the one that breaks", "here": "Ge(110), with one H on each top Ge atom; site 1; (*Ge)(*GeH)₂GeH; bond to *GeH (a chain bond)"}], "method": {"slab": "The slab was cut from the bulk crystal, with 5 atomic layers and an H-capped back. The lowest layer and its H are held. For this record DFT relaxed all but the 24 held atoms of the slab's 84 (Ge₆₀H₂₄), in a periodic cell of 12.00 by 11.31 Å at 90° (1.36 nm²) that is 25 Å high. The cell's sides and the held atoms' places were set beforehand, with our DFT code, another plane-wave PAW code.", "dft": "Plane-wave PAW DFT in VASP 6.6.1, with a cutoff of 500 eV, a 2×2 mesh of k-points shifted from Γ by 0.5 and 0.5 of a step, Gaussian smearing of 0.01 eV and a dipole correction. Each gas is one molecule in a box, at the same cutoff. The PAW datasets are VASP's Ge_GW, Ge_d, H_GW and O_GW_new, whose projectors are applied in real space on slabs. Of an element's two, the one with the d shell as valence is for its atoms in the bonds that the search named, those that leave, those bound to N, O or F before the step, and a gas's. Structures were converged on r²SCAN+rVV10's own forces, to 0.03 eV/Å unless a doubt says otherwise, by our optimiser, in which a learned potential only chooses the next point. Each energy is then a single point from a fresh start, with its total moment held at a whole number. Where a closed shell on a slab had orbitals that polarise easily, or a narrow gap, a start with opposed moments was tried too, and a triplet if that won, if the gap was narrow or, in r²SCAN+rVV10, if one atom had filled and empty levels close together. A molecule with a small gap was tried at other total moments. Other methods began from r²SCAN+rVV10's moments, and on a slab kept an open shell's total. The lowest state is given, and that search can miss a lower one. The values in HSE06-D3(BJ), rev-vdW-DF2 and RPBE are such single points on r²SCAN+rVV10's structures, and not those methods' own minima or saddles. RPBE has no dispersion term, so can put a state that dispersion binds, as it does a large adsorbed molecule, far too high. Short launches in RPBE start each run, seed its spins, and print the charges of r²SCAN+rVV10's orbitals, which they then hold still. Their energies and forces, of which VASP can warn, aren't used. HSE06's exact exchange is on VASP's coarser grid (PRECFOCK = Fast), which by an estimate puts about 1% of such cases off by 0.02 to 0.05 eV, or over 10% of a small value.", "search": "Paths were searched with the potential PET-MAD (PET-MAD-S 1.6, learned from r²SCAN without spin), with D3(BJ) added. From 2 choices of reacting atoms it relaxed 112 poses with the bonds half made, tried to climb from 16 of them to saddles, and drove the bonds from 10 other starts, and found 15 paths, repeats included. 3 of the lowest paths were then tried in DFT. The record gives one that runs downhill from the gas if there is one, and otherwise the lowest, preferring those without side reactions. Each saddle has a negative curvature in DFT, and was followed down on both sides. A lower path, or another reaction altogether, may exist. Any barrier between the gas and the path's start wasn't searched for in DFT. Beside those counts, a second search from 36 new starts, with another learned potential, offered DFT one further path. The lowest product was also sought by a second search, from new starts.", "clusters": "A value “on a cluster” is the slab's in HSE06-D3(BJ), plus the named method's less HSE06-D3(BJ)'s on H16Ge6O, which is cut from each structure around the reacting atoms, with H on its 10 cut bonds. A gas is its own cluster. Those runs are PySCF's, all-electron and scalar-relativistic (X2C), with density fitting and no counterpoise correction. The functionals are in x2c-TZVPPall with added diffuse functions, and the VV10 and rVV10 terms are evaluated on densities that were converged without them. Whatever the cluster leaves out, such as most of a molecule's binding by dispersion, stays the hybrid's. As a test of the cut, the change from r²SCAN+rVV10 to HSE06-D3(BJ) in the barrier differs by 0.01 eV between cluster and slab, or 0% of that value. In six steps of deposition, ωB97M-V's values on a cluster lay a mean 0.07 eV (6%) from its values on the whole slab in our DFT code, mostly binding more, and 0.19 eV (25%) for one adsorption.", "zero_point_terms": "They are harmonic, from the vibrations of 13 atoms at and around the reacting bonds, with all the others held. DFT's are from central differences of 0.03 Å, which soften the turning of an X–H, so that a free H₂'s or HF's reads up to about 200i cm⁻¹. "}, "known_errors": ["Where 17 saddles from the same search were set against experiments, mostly for small molecules on silicon and metals, r²SCAN+rVV10's energy from the gas was off by 0.38 eV on average (70% of their mean size), and too low in 16. Against seven measured activation energies of eliminations from silanes, halodisilanes and germanes in the gas, r²SCAN+rVV10 with zero-point terms was off by 0.18 eV on average (8%), and missed our mark on the changes between like reactions (0.28 eV off, or about 100% of their mean size). On those molecules ωB97M-V (7%) and CCSD(T) (5%) met our marks. The highest step of one atom's removal didn't predict the measured activation energies of eight whole etches of Si and SiO₂, and missed our mark. Three of those, all by halogens or their atoms, had a stage for which no path to a stable product was found, and the other five were off by 0.8 eV on average (about 80%). These checks, and any counts of repeated searches, are from calculations in our DFT code, another code. The quickest 26 of 28 steps that were searched afresh in both codes had the same sort of outcome, though in one a search found only a part of the path. Their r²SCAN+rVV10 barriers and other energies differed by a mean 0.018 eV (under 2%), and by at most 0.05 eV but for two reaction energies (0.13 and 0.28 eV), whose searches probably found different products. The other 2 weren't compared.", "In a random 44 steps with a whole barrier, a harder search from another seed moved that by a mean 0.04 eV (3%), and lowered no highest saddle by over 0.05 eV, but in two it found only a barrier 0.3 or 0.5 eV (5 or 48%) higher. Of eight with a partial or stray path, it lowered one by 1.05 eV (75% of those barriers' mean). Of 11 with no barrier, it gave a saddle in one. ", "Energies are electronic ones, extrapolated to no smearing, with no zero-point, thermal or entropy terms and no spin–orbit coupling. They hold for this slab and coverage, and the slab's size wasn't varied for this case."], "reacting_bonds": {"mechanism_searched": "The reacting Ge atom gains OH, and the Ge atom from which it parts gains H.", "site_and_mechanism": "directly", "bonds_to_form": ["Ge49–O85", "Ge57–H86"], "bonds_to_break": ["O85–H86", "Ge49–Ge57"]}, "outcome": "One saddle was found on the path.", "values": [{"quantity": "barrier", "definition": "The energy of the saddle less that of the path's start.", "eV": {"r²SCAN+rVV10": 1.83, "HSE06-D3(BJ)": 1.96, "rev-vdW-DF2": 1.76, "RPBE": 2.12, "ωB97M-V on a cluster": 2.0}, "agreement": "The slab's 3 methods with dispersion span 0.20 eV, or 11% of r²SCAN+rVV10's value.", "zero_point_term_to_add_eV": {"r²SCAN+rVV10": -0.08}}, {"quantity": "saddle's energy from the gas", "definition": "The energy of the saddle less that of the reactants apart. It's negative where the saddle lies below the gas's level.", "eV": {"r²SCAN+rVV10": 1.68, "HSE06-D3(BJ)": 1.83, "rev-vdW-DF2": 1.63, "RPBE": 2.17, "ωB97M-V on a cluster": 1.87}, "agreement": "The slab's 3 methods with dispersion agree on the sign, and span 0.20 eV, or 12% of r²SCAN+rVV10's value. RPBE, without dispersion, has the same sign as r²SCAN+rVV10.", "zero_point_term_to_add_eV": {"r²SCAN+rVV10": -0.05}}, {"quantity": "reverse barrier", "definition": "The energy of the saddle less that of the path's end.", "eV": {"r²SCAN+rVV10": 0.74, "HSE06-D3(BJ)": 0.79, "rev-vdW-DF2": 0.66, "RPBE": 0.71, "ωB97M-V on a cluster": 0.95}, "agreement": "The slab's 3 methods with dispersion span 0.13 eV, or 18% of r²SCAN+rVV10's value.", "zero_point_term_to_add_eV": {"r²SCAN+rVV10": -0.05}}, {"quantity": "largest rise", "definition": "Each method's own largest rise from one state to a later one, between the reactants and the products, among the states that it calculated. In r²SCAN+rVV10 it's from the path's start to the saddle.", "eV": {"r²SCAN+rVV10": 1.83, "HSE06-D3(BJ)": 1.96, "rev-vdW-DF2": 1.76, "RPBE": 2.17, "ωB97M-V on a cluster": 2.0}, "agreement": "The slab's 3 methods with dispersion span 0.20 eV, or 11% of r²SCAN+rVV10's value.", "zero_point_term_to_add_eV": {"r²SCAN+rVV10": -0.08}}, {"quantity": "adsorption energy", "definition": "The energy of the path's start less that of the reactants apart. It's negative where the gas binds, before it reacts. Only places near the reacting sites were searched.", "eV": {"r²SCAN+rVV10": -0.15, "HSE06-D3(BJ)": -0.13, "rev-vdW-DF2": -0.13, "RPBE": 0.04, "ωB97M-V on a cluster": -0.14}, "agreement": "The slab's 3 methods with dispersion agree on the sign, and span 0.02 eV, or 13% of r²SCAN+rVV10's value. RPBE, without dispersion, has the opposite sign to r²SCAN+rVV10.", "zero_point_term_to_add_eV": {"r²SCAN+rVV10": 0.04}}, {"quantity": "reaction energy", "definition": "The energy of the path's end less that of the reactants apart. It's negative where the step releases energy. The product is the minimum in which this path ends, and may not be the lowest.", "eV": {"r²SCAN+rVV10": 0.94, "HSE06-D3(BJ)": 1.04, "rev-vdW-DF2": 0.97, "RPBE": 1.46, "ωB97M-V on a cluster": 0.91}, "agreement": "The slab's 3 methods with dispersion agree on the sign, and span 0.10 eV, or 11% of r²SCAN+rVV10's value. RPBE, without dispersion, has the same sign as r²SCAN+rVV10.", "zero_point_term_to_add_eV": {"r²SCAN+rVV10": 0.0}}], "rate_constants": {"about": "log₁₀ of rates in s⁻¹ over one saddle at one site, by harmonic transition-state theory. Each takes its method's energies, and r²SCAN+rVV10's quantum vibrations of the atoms that the zero-point terms cover, with those under 50 cm⁻¹ raised to that. The spread is that of the methods with dispersion. It isn't the whole error, since tunnelling, other paths, anharmonic motion and the other atoms' entropy are left out. None is given where a barrier is too low for the theory, or from a molecule that the method binds by under 3kT. They haven't been checked against measurements, and aren't rates of growth or etching.", "tables": [{"of": "From the gas over the saddle. It's for a free site and an ideal gas at 1 Torr, and holds while adsorbed molecules mostly desorb again. None is given where they would mostly fill the site.", "rates": [{"celsius": 25, "log10_per_second": {"r²SCAN+rVV10": -24.8, "HSE06-D3(BJ)": -27.3, "rev-vdW-DF2": -23.9, "RPBE": -33.0, "ωB97M-V on a cluster": -27.9}, "spread_in_decades": 4.0}, {"celsius": 250, "log10_per_second": {"r²SCAN+rVV10": -13.1, "HSE06-D3(BJ)": -14.5, "rev-vdW-DF2": -12.6, "RPBE": -17.8, "ωB97M-V on a cluster": -14.9}, "spread_in_decades": 2.3}, {"celsius": 600, "log10_per_second": {"r²SCAN+rVV10": -6.7, "HSE06-D3(BJ)": -7.6, "rev-vdW-DF2": -6.4, "RPBE": -9.5, "ωB97M-V on a cluster": -7.8}, "spread_in_decades": 1.4}]}, {"of": "From the path's start over the saddle. The molecule can desorb instead, so this doesn't rank gases by how readily they react.", "rates": [{"celsius": 25, "log10_per_second": {"r²SCAN+rVV10": -18.4, "HSE06-D3(BJ)": -20.6, "rev-vdW-DF2": -17.3, "RPBE": null, "ωB97M-V on a cluster": -21.4}, "spread_in_decades": 4.1}]}, {"of": "Backwards from the path's end over the saddle.", "rates": [{"celsius": 25, "log10_per_second": {"r²SCAN+rVV10": 0.8, "HSE06-D3(BJ)": 0.0, "rev-vdW-DF2": 2.1, "RPBE": 1.3, "ωB97M-V on a cluster": -2.8}, "spread_in_decades": 4.9}, {"celsius": 250, "log10_per_second": {"r²SCAN+rVV10": 5.8, "HSE06-D3(BJ)": 5.4, "rev-vdW-DF2": 6.6, "RPBE": 6.1, "ωB97M-V on a cluster": 3.8}, "spread_in_decades": 2.8}, {"celsius": 600, "log10_per_second": {"r²SCAN+rVV10": 8.5, "HSE06-D3(BJ)": 8.2, "rev-vdW-DF2": 8.9, "RPBE": 8.7, "ωB97M-V on a cluster": 7.3}, "spread_in_decades": 1.6}]}]}, "notes": ["A separate search over sites and conformers found no product of this equation alone that lies more than 0.05 eV below this path's."], "states": {"about": "All of these are r²SCAN+rVV10's, unless a key names another method. An atom's number is its place in the cell, and a bonded neighbour is any atom within about 1.3 times the sum of the covalent radii, which at a saddle can be a mere contact. Energies count from the surface before the step, with any arriving gas far away. An imaginary wavenumber is from DFT's curvature along a direction that the optimiser's model gave, so its size is roughly a lower limit. Stiff vibrations are the harmonic ones above 1300 cm⁻¹, of the atoms around the reacting bonds alone. A slab's gap and edges are those of the whole thin slab at its k-points, surface states and underside included, so they aren't the material's own. Those points omit Γ, so they can overstate even the slab's gap, and serve only to compare states. Where a molecule has no bound empty level, its LUMO is a state of its box. The dipole is the whole cell's, and is positive where its positive end is on top. Bader's charges are left out where their basins were doubtful, and on a slab with covalent bonds between like atoms, where their signs can mislead. Hirshfeld's are on another scale, and are usually several times smaller. ", "in_order": [{"state": "the surface before the step", "is": "a minimum", "lengths_Å": {"Ge49–Ge57": 2.43}, "stiff_vibrations_per_cm": [2039, 2040, 2044, 2063], "bonded_neighbours_Å": {"Ge49": "H73 1.54, Ge55 2.43, Ge57 2.43, Ge45 2.44", "Ge57": "H81 1.54, Ge49 2.43, Ge51 2.43, Ge40 2.44"}, "hirshfeld_charges_e": {"Ge49": 0.06, "Ge57": 0.06}, "gap_eV": {"r²SCAN+rVV10": 2.13, "HSE06-D3(BJ)": 2.47}, "band_edges_from_the_vacuum_eV": {"r²SCAN+rVV10": {"highest_filled": -4.97, "lowest_empty": -2.84}, "HSE06-D3(BJ)": {"highest_filled": -5.13, "lowest_empty": -2.66}}, "dipole_e_Å": 0.0}, {"state": "the arriving gas", "is": "a molecule of H₂O", "lengths_Å": {"O85–H86": 0.96}, "stiff_vibrations_per_cm": [1629, 3778, 3882], "bonded_neighbours_Å": {"O85": "H86 0.96, H87 0.96", "H86": "O85 0.96"}, "hirshfeld_charges_e": {"O85": -0.31, "H86": 0.15}, "homo_lumo_gap_eV": {"r²SCAN+rVV10": 7.19, "HSE06-D3(BJ)": 7.95}}, {"state": "the path's start", "is": "a minimum", "energy_eV": -0.15, "lengths_Å": {"Ge49–O85": 3.65, "Ge57–H86": 3.86, "O85–H86": 0.96, "Ge49–Ge57": 2.43}, "stiff_vibrations_per_cm": [1626, 2044, 2050, 2054, 2063, 3755, 3859], "bonded_neighbours_Å": {"Ge49": "H73 1.54, Ge55 2.43, Ge57 2.43, Ge45 2.44", "Ge57": "H81 1.54, Ge49 2.43, Ge51 2.43, Ge40 2.45", "O85": "H86 0.96, H87 0.96", "H86": "O85 0.96"}, "hirshfeld_charges_e": {"Ge49": 0.06, "Ge57": 0.07, "O85": -0.28, "H86": 0.15}, "gap_eV": {"r²SCAN+rVV10": 2.13, "HSE06-D3(BJ)": 2.47}, "dipole_e_Å": -0.03}, {"state": "the saddle", "is": "a saddle", "energy_eV": 1.68, "lengths_Å": {"Ge49–O85": 1.93, "Ge57–H86": 1.81, "O85–H86": 1.19, "Ge49–Ge57": 3.57}, "angles_deg": {"H86–O85–Ge49": 96, "Ge57–Ge49–O85": 56, "O85–H86–Ge57": 164, "Ge49–Ge57–H86": 36}, "imaginary_wavenumber_per_cm": 582, "stiff_vibrations_per_cm": [1350, 2003, 2011, 2066, 2100, 3657], "bonded_neighbours_Å": {"Ge49": "H73 1.54, O85 1.93, Ge55 2.41, Ge45 2.44", "Ge57": "H81 1.55, H86 1.81, Ge40 2.43, Ge51 2.45", "O85": "H87 0.97, H86 1.19, Ge49 1.93", "H86": "O85 1.19, Ge57 1.81"}, "hirshfeld_charges_e": {"Ge49": 0.2, "Ge57": -0.01, "O85": -0.19, "H86": 0.03}, "gap_eV": {"r²SCAN+rVV10": 2.03, "HSE06-D3(BJ)": 2.38}, "dipole_e_Å": 0.0}, {"state": "the path's end", "is": "a minimum", "energy_eV": 0.94, "lengths_Å": {"Ge49–O85": 1.81, "Ge57–H86": 1.53, "O85–H86": 2.32, "Ge49–Ge57": 3.67}, "stiff_vibrations_per_cm": [2052, 2058, 2079, 2088, 2127, 3760], "bonded_neighbours_Å": {"Ge49": "H73 1.54, O85 1.81, Ge55 2.44, Ge45 2.44", "Ge57": "H86 1.53, H81 1.54, Ge40 2.42, Ge51 2.42", "O85": "H87 0.97, Ge49 1.81", "H86": "Ge57 1.53"}, "hirshfeld_charges_e": {"Ge49": 0.21, "Ge57": 0.11, "O85": -0.29, "H86": -0.06}, "gap_eV": {"r²SCAN+rVV10": 2.09, "HSE06-D3(BJ)": 2.44}, "dipole_e_Å": -0.01}]}, "structures": {"about": "Positions in Å of the reacting groups and the atoms that hold them, with the vacuum along +z. The minima and saddles are r²SCAN+rVV10's. The slab is periodic in its plane, so two bonded atoms may be printed a cell apart.", "the path's start": "Ge40 8.00 4.22 13.26; Ge45 6.00 0.01 13.23; Ge49 5.99 1.43 15.21; Ge51 10.01 1.42 15.21; Ge55 4.01 2.83 15.21; Ge57 8.00 2.79 15.26; H73 5.93 0.49 16.43; H81 8.00 3.71 16.49; O85 7.91 1.03 18.29; H86 8.83 1.03 18.60; H87 7.82 0.19 17.82", "the saddle": "Ge40 8.01 4.23 13.27; Ge45 6.01 -0.08 13.21; Ge49 5.33 0.91 15.35; Ge51 9.92 1.53 15.18; Ge55 3.93 2.87 15.23; Ge57 8.11 3.15 15.45; H73 4.48 -0.16 16.03; H81 8.94 4.24 16.19; O85 6.57 1.02 16.82; H86 7.15 1.98 16.44; H87 7.20 0.28 16.82", "the path's end": "Ge40 8.05 4.30 13.18; Ge45 5.98 -0.05 13.23; Ge49 5.47 0.88 15.44; Ge51 9.92 1.46 15.25; Ge55 3.99 2.82 15.27; Ge57 8.28 3.24 15.34; H73 4.51 -0.16 16.04; H81 8.95 4.30 16.24; O85 6.86 0.81 16.60; H86 6.89 3.03 15.94; H87 6.80 -0.03 17.08"}, "run_times": ["search for the step's paths with the learned potential PET-MAD and D3(BJ) (87 atoms): 1,684 s on 16 vCPUs (AMD EPYC).", "starts for a second search with the learned potential PET-MAD and D3(BJ) (87 atoms): 258 s on 8 vCPUs (AMD EPYC).", "searches for saddles and their ends with a learned potential, and not DFT (87 atoms): 83 s on one shared H100.", "single points on a second search's paths with the learned potential PET-MAD and D3(BJ) (87 atoms): 24 s on 4 vCPUs (AMD EPYC).", "search for the lowest product with the learned potential PET-MAD and D3(BJ) (87 atoms): 351 s on 16 vCPUs (AMD EPYC).", "first guesses at the step's saddles with the learned potential PET-MAD and D3(BJ) (87 atoms): 307 s on 16 vCPUs (AMD EPYC).", "relaxations with a learned potential, and not DFT (87 atoms): 47 s on one shared H100.", "checks of the proposed structures with the learned potential PET-MAD and D3(BJ) (87 atoms): 16 s on 8 vCPUs (AMD EPYC).", "single points of a molecule or a capped cluster in HSE06-D3(BJ), ωB97M-V, r²SCAN+rVV10, in a triple-zeta basis, in PySCF, 4 runs (20 to 23 atoms): 190 to 224 s each on 16 vCPUs (AMD EPYC).", "single points of a molecule or a capped cluster in HSE06-D3(BJ), ωB97M-V, r²SCAN+rVV10, in a triple-zeta basis, in PySCF (3 atoms): 12 s on 8 vCPUs (AMD EPYC)."]}